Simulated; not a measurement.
{"formula": "Ba2(PO4)I", "space_group": "P2_1/c", "property": "spin–orbit splittings at the band edges", "method": {"name": "r²SCAN with spin–orbit coupling", "program": "dft", "known_error": "In our tests on 11 semiconductors with no atom heavier than tellurium, r²SCAN's split-off energies were typically 5% under the measured ones (in Carrier and Wei, arXiv:cond-mat/0403409), while its gaps are usually too narrow, and its spin splittings have had only one test against measurement (Sakano et al., arXiv:1205.3005)."}, "notes": ["The bands, and so the gap, were made self-consistent with spin–orbit coupling, with no atom moved.", "The crystal has an inversion, which with time reversal keeps every level twofold, so no band's spins are split.", "Coordinates of k are in the reciprocal axes of the conventional cell.", "The remaining notes are on the crystal's structure and ground state.", "The gap in r²SCAN is typically 20 to 30% too narrow, by our tests.", "With spin–orbit coupling a gap in r²SCAN is usually too narrow, so it needn't be nearer the real one than the gap without."], "caution": "The crystal's structure or ground state is in some doubt; see the notes after the results.", "values": {"r²SCAN_gap_without_the_coupling_eV": 5.02, "r²SCAN_gap_with_the_coupling_eV": 4.78, "valence_top_at": "zone-boundary point k = (0.5, 0, 0)", "conduction_bottom_at": "Γ", "valence_spin_splitting_meV": 0, "valence_spin_splitting_coefficient_α_eV_Å": 0, "conduction_spin_splitting_meV": 0, "conduction_spin_splitting_coefficient_α_eV_Å": 0}, "structure": {"cell": {"a": 9.455, "b": 9.275, "c": 8.887, "beta": 111.42}, "sites": [["Ba", "4e", 0.1588, 0.1923, 0.0398], ["Ba", "4e", 0.2492, 0.6724, 0.9503], ["P", "4e", 0.0374, 0.5559, 0.2376], ["O", "4e", 0.0654, 0.1023, 0.7064], ["O", "4e", 0.0954, 0.5828, 0.4225], ["O", "4e", 0.1166, 0.6658, 0.1644], ["O", "4e", 0.1368, 0.0843, 0.3326], ["I", "4e", 0.4956, 0.0788, 0.7559]], "relaxed_in": "r²SCAN", "starting_structure": "a calculated one from the Materials Project"}, "ground_state": {"method": "r²SCAN", "program": "dft", "energy_above_hull_meV_per_atom": 0, "magnetic_order": "none"}, "notes_on_the_results": {"notes": ["Without the coupling, neither edge is a threefold level that lies clear of the other bands, so no split-off energy is given.", "The remaining notes are on the crystal's structure and ground state.", "The ground state's band edges weren't searched for again with spin–orbit coupling, so its gap with that may be too wide."]}, "run_times": {"this_property": ["r²SCAN+SOC single point with band energies (32 atoms, 16 k-points, with a search for the band edges over many further k-points): 63 s on 16 vCPUs (AMD EPYC)."]}}